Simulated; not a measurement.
{"step": "C2* → 2 C*", "covered_by": "AlCl*, 6 in the cell, or 6.6 a nm²", "face": "CoAl(110)", "about": "Part of a network of reactions for the thermal atomic layer deposition of CoAl on itself. The slab was cut from the crystal at rev-vdW-DF2's lattice (a = 2.839 Å), and is 6.2 Å thick, with its lowest 50% of atoms held and Al and Co outermost. It's the face that NiAl and RhAl have lowest in rev-vdW-DF2, and its surface energy is 5% above that of CoAl's own lowest, (210), at the middle of the film's range of chemical potentials. In rev-vdW-DF2's tests of this slab with Cl, CO and an adatom, a finer k-mesh than the energies' moved an energy of adsorption by up to 0.02 eV (0.8%), a wider cell (where the site was the same) by 0.006 eV (0.3%), and more held layers by 0.04 eV (1.9%), where the percentages are of those energies' mean size. The clean slab has no moment in rev-vdW-DF2, but r²SCAN+rVV10 has a magnetic state that is 41 meV an atom lower, which isn't used.", "method": "Plane-wave PAW DFT in our DFT code. rev-vdW-DF2 made the structures and vibrations, from starts that learned potentials proposed, and r²SCAN+rVV10, optB88-vdW and RPBE are single points on those structures. optB88-vdW is close kin to rev-vdW-DF2, so their agreement shows little. RPBE has no dispersion, so it binds large fragments too weakly, to the slab and to each other. A star marks what is adsorbed. Energies are electronic, with no zero-point energy unless they say so. PET-MAD ran with D3 dispersion. The slab is Al32Co32, with its lowest 32 atoms held, in a cell of 0.91 nm² by 22.5 Å, with a dipole correction. Its k-mesh is 2×2 shifted for structures and 3×3 shifted for energies, which are extrapolated from a Gaussian smearing of 0.2 eV. Each energy had a search for lower electronic states. rev-vdW-DF2's also tested for a magnet, and the other methods have spin only where it found one. In a bond or a structure the slab's atoms are marked (s) and the layer's (l), and z is from the slab's highest atom under the layer alone. Atoms count as bonded within 1.22 times the sum of their covalent radii plus 0.1 Å, and hollows of different stacking aren't told apart. Wavenumbers are with the slab held still, so by the reduced mass the stretch of a bond to one of its atoms is too low, by up to about half where that atom is much the lighter. The layer is held still too, so the stretch of a heavy atom's bond to one of its light atoms can be several times too low. The layer's copies are spectators, and whatever the equation names is added to them. Every structure has that same count, which stay whole on the slab but are arranged anew, and its energy is taken against the layer alone, as its own search arranged it, which needn't be the lowest way. What is added can squeeze the spectators into the rest of a small cell, which can cost more than on a wide face at this coverage. Only a metal atom that is added, bare or in a complex, may bond to spectators, and not if one of its ligands is their like. Any other bond to one counts as another species, and so as another step. Whether such a layer would form, or last at a process's temperature, isn't tested here. Each reactant and product is at its lowest found, in a cell of its own with the whole layer.", "the_layer_alone_in_rev-vdW-DF2": {"copies_by_their_bonds": {"Al to 2 Al and 2 Co": 6}, "contacts_of_bonding_length_between_copies": {"Al–Cl": 6, "Al–Al": 4}}, "search": "The learned potential PET-MAD began 18 scans and 40 guesses with the bonds half made, tried tops in 112 further arrangements of the spectators, and refined the lowest. DFT tried 2 of its lowest paths, and a lower one may exist. Moves between sites, of the spectators too, are taken to be faster than the step.", "known_errors": ["Against 15 barriers of small molecules on Ru, Rh, Ir and NiAl, derived from measurements (three are those of functionals that match molecular beams, one of them RPBE), the mean absolute error was 0.41 eV (46% of the mean size) in rev-vdW-DF2, 0.50 (55%) in r²SCAN+rVV10, 0.35 (39%) in optB88-vdW and 0.16 (18%) in RPBE. On average rev-vdW-DF2 put the 7 from the gas 0.56 eV (77%) too low, the 5 splittings on the surface 0.29 eV (31%) too low and the 3 recombinations 0.28 eV (22%) too high. In rev-vdW-DF2, 29 differences between them of over 0.2 eV (0.87 on average) were 58% off, and 86% had the right sign. So rev-vdW-DF2 missed our pass mark (0.2 eV and 25%, with differences under 50% off and 85% right in sign). RPBE met it. Trends between faces are barely tested. No measured case had a halogen, a precursor or a large ligand, or was on Mo or a silicide.", "No measured case had B, Si, P, a bare cluster or a C–C scission, and the error in an energy of formation grows with each atom.", "That check is of clean faces. Among spectators only two values were checked, water's binding among O on Ru and CO's barrier to burning among O on Rh (with 0.44 of a layer, against the measured 0.5), and the mean absolute error was 0.18 eV (20% of the mean size) in rev-vdW-DF2, 0.33 (37%) in r²SCAN+rVV10, 0.18 (21%) in optB88-vdW and 0.27 (30%) in RPBE. These are too few for a pass.", "A lower arrangement may exist. A fragment that is no step's reactant has seldom had such a start.", "Of 161 random states and tops on covered faces, a search twice as long from another seed found one lower by over 0.1 eV for 29 (18%), by 1.12 eV at most, and only a higher one for 25. It found one for 1 of the 2 that had none.", "In 14 random cases with no spin in the narrower cells, VASP's r²SCAN+rVV10 gave the saddles' heights over their two ends within 0.008 eV of this program's on average (1.0% of their mean size), and 0.04 eV at worst."], "outcome": "The top is a saddle that was converged on DFT's forces, with a negative curvature along its mode. DFT relaxations from its two sides gave the structures before and after it. Those could stop at 0.05 eV/Å, so either may be a shelf and no true minimum.", "top_above_the_reactants_eV": {"covered": {"rev-vdW-DF2": 2.22, "r²SCAN+rVV10": 2.32, "optB88-vdW": 2.32, "RPBE": 2.48, "range": "0.26 eV, 11% of their mean size (0.10 eV without RPBE)"}, "clean": {"rev-vdW-DF2": 1.18, "r²SCAN+rVV10": 1.17, "optB88-vdW": 1.28, "RPBE": 1.53}}, "top_above_the_products_eV": {"covered": {"rev-vdW-DF2": 2.33, "r²SCAN+rVV10": 2.55, "optB88-vdW": 2.32, "RPBE": 2.4, "range": "0.23 eV, 10% of their mean size (0.23 eV without RPBE)"}, "clean": {"rev-vdW-DF2": 1.68, "r²SCAN+rVV10": 1.94, "optB88-vdW": 1.67, "RPBE": 1.73}}, "reaction_energy_eV": {"covered": {"rev-vdW-DF2": -0.11, "r²SCAN+rVV10": -0.23, "optB88-vdW": 0.01, "RPBE": 0.08, "range": "0.31 eV, 288% of their mean size (0.24 eV without RPBE)", "signs": "differ, but only by RPBE's"}, "clean": {"rev-vdW-DF2": -0.5, "r²SCAN+rVV10": -0.77, "optB88-vdW": -0.38, "RPBE": -0.2}}, "rise_of_the_top_from_the_clean_face_eV": {"rev-vdW-DF2": 1.22, "r²SCAN+rVV10": 1.23, "optB88-vdW": 1.24, "RPBE": 1.27, "range": "0.05 eV, 4% of their mean size (0.02 eV without RPBE)", "signs": "agree"}, "rates": {"about": "By transition-state theory, at kT/h over the highest in free energy of the top and the two sides, with no tunnelling, diffusion or count of equivalent paths. Where two fragments meet, a constant is per site, and is to be multiplied by both coverages. The adsorbate's atoms vibrate harmonically on a rigid slab, with imaginary modes and those under 50 cm⁻¹ raised to that, which understates the entropy of what is loosely bound. They leave out the layer's own vibrations and the entropy of its arrangements.", "°C": [200, 300, 400], "forward": {"rev-vdW-DF2_zero_point_change_to_the_top_eV": -0.03, "rev-vdW-DF2_prefactor_over_the_top_at_300_°C_per_s": "4.8e+12", "log10_rate_constant_per_s": {"rev-vdW-DF2": [-10.7, -6.6, -3.7], "r²SCAN+rVV10": [-11.7, -7.4, -4.4], "optB88-vdW": [-11.8, -7.5, -4.5], "RPBE": [-13.4, -8.9, -5.6], "range": [2.7, 2.3, 1.9], "range_without_RPBE": [1.1, 0.9, 0.8]}}, "backward": {"rev-vdW-DF2_zero_point_change_to_the_top_eV": -0.05, "rev-vdW-DF2_prefactor_over_the_top_at_300_°C_per_s": "1.2e+13", "log10_rate_constant_per_s": {"rev-vdW-DF2": [-11.3, -7.0, -4.0], "r²SCAN+rVV10": [-13.6, -8.9, -5.5], "optB88-vdW": [-11.1, -6.9, -3.9], "RPBE": [-12.0, -7.6, -4.5], "range": [2.5, 2.0, 1.6], "range_without_RPBE": [2.5, 2.0, 1.6]}}}, "in_rev-vdW-DF2": {"apart": {"C2*": "C to 1 Al and 2 Co (×2)", "C*": "C to 3 Al and 2 Co"}, "along_the_path": {"before": {"eV_against_the_top_on_the_structures_mesh": -1.89, "parting_C1–C2_Å": 1.32, "bonded": "C to 2 Al and 1 Co; C to 1 Al and 2 Co"}, "top": {"eV_against_the_top_on_the_structures_mesh": 0.0, "parting_C1–C2_Å": 1.93, "bonded": "C to 2 Al and 3 Co; C to 3 Al and 2 Co"}, "after": {"eV_against_the_top_on_the_structures_mesh": -0.39, "parting_C1–C2_Å": 2.67, "bonded": "C to 2 Al and 3 Co; C to 3 Al and 2 Co"}}, "at_the_top": {"bonds_to_the_slab_Å": {"C1–Al(s)": [1.87, 1.92], "C1–Co(s)": [1.91, 2.06, 2.1], "C2–Co(s)": [1.75, 1.78], "C2–Al(s)": [2.05, 2.17, 2.4]}, "own_bonds_Å": {"C1–C2": 1.93}, "bader_charge_e": -2.77, "bader_charges_e": {"C1": -1.57, "C2": -1.2}, "work_function_eV": {"the_layer_alone": 4.66, "with_it": 4.48}, "wavenumbers_cm-1": "109i 312 387 479 846 865", "to_the_nearest_spectators_Å": ["C2–Al(l) 3.41", "C1–Al(l) 3.45", "C1–Al(l) 3.48"], "structure_Å": "C1 0.00 0.00 0.08; C2 1.92 0.06 0.27; Co(s) -0.28 0.03 -1.96; Al(s) 0.73 1.73 0.05; Al(s) -1.24 -1.46 0.07; Co(s) -1.78 1.12 0.01; Co(s) 1.19 -1.46 -0.21; Al(s) 2.17 0.03 -2.12; Al(s) 3.71 -1.11 -0.08; Co(s) 3.07 1.37 -0.12; Al(l) 3.85 2.42 1.80; Al(l) -1.34 2.59 1.91; Al(l) -2.96 0.18 1.90"}}, "doubts": ["Some of these results are doubtful; see the notes after them."], "notes_on_the_results": {"doubts": ["C2* on the clean face had the program's warning on its electronic state: unconfirmed nonmagnetic state.", "The clean face's top moves an atom of the slab by 0.88 Å, so it doesn't simply lie on the face as that was cut."]}, "run_times": ["a search for a fragment's layers with the learned potential PET-MAD (84 atoms): 1,362 s on 16 vCPUs (AMD EPYC).", "anneals by molecular dynamics, and relaxations with a learned potential, and not DFT (76 atoms): 79 s on one shared H100.", "relaxations with a learned potential, and not DFT (76 atoms): 1 s on one shared H100.", "rev-vdW-DF2 relaxation of a slab in our DFT code, 5 runs (76 atoms): 34 to 92 s each on 16 vCPUs (AMD EPYC, Intel Xeon).", "rev-vdW-DF2 single point on a slab in our DFT code, with a search for lower electronic states, 3 runs (76 to 78 atoms): 43 to 396 s each on 16 vCPUs (AMD EPYC, Intel Xeon).", "a search for a fragment's poses with the learned potential PET-MAD (66 atoms): 77 s on 16 vCPUs (AMD EPYC).", "a search for a step's saddles with the learned potential PET-MAD, 2 runs (66 to 78 atoms): 445 to 695 s each on 16 vCPUs (AMD EPYC).", "a search for a fragment's poses among spectators with the learned potential PET-MAD (78 atoms): 246 s on 16 vCPUs (AMD EPYC).", "rev-vdW-DF2 search for a saddle and its ends in our DFT code, with the learned potential PET-MAD choosing the steps (78 atoms): 349 s on 16 vCPUs (AMD EPYC).", "r²SCAN+rVV10 single point on a slab in our DFT code, with a search for lower electronic states, 2 runs (76 to 78 atoms): 124 to 220 s each on 16 vCPUs (AMD EPYC, Intel Xeon).", "optB88-vdW single point on a slab in our DFT code, with a search for lower electronic states, 2 runs (76 to 78 atoms): 44 to 55 s each on 16 vCPUs (AMD EPYC, Intel Xeon).", "RPBE single point on a slab in our DFT code, with a search for lower electronic states, 2 runs (76 to 78 atoms): 39 to 61 s each on 16 vCPUs (AMD EPYC, Intel Xeon).", "rev-vdW-DF2 force constants of an adsorbate by finite differences in our DFT code (78 atoms): 109 s on 16 vCPUs (AMD EPYC)."]}